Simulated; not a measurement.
{"formula": "CdSe", "space_group": "R3m", "property": "Raman spectrum", "method": {"name": "harmonic modes at Γ, from force constants by displacements in r²SCAN+rVV10, and Born charges and Raman tensors by perturbation theory in r²SCAN, with Placzek's formula for a powder's areas at 532 nm and 300 K, off resonance", "program": "The DFT code, with our own scripts for the modes, their symmetries and their areas", "known_error": "In our tests on 40 insulators, half of 110 measured Raman lines were met within 1.4%, and nine in ten within 7%; the line of largest area was the one that is measured strongest in 8 of 10 crystals (whose spectra we took from memory), and no efficiency was set against a measured one."}, "notes": ["Strongest means of largest area. Widths aren't calculated, and a narrow line may stand taller.", "Only a few kinds of bond are examined in naming a mode's motion, so it may also stretch others.", "Stability away from Γ wasn't calculated."], "caution": "Some of these results are doubtful; see the notes after them.", "structure": {"cell": {"a": 4.315, "c": 31.698}, "sites": [["Cd", "3a", 0, 0, 0], ["Cd", "3a", 0, 0, 0.2222], ["Cd", "3a", 0, 0, 0.4445], ["Se", "3a", 0, 0, 0.0835], ["Se", "3a", 0, 0, 0.3056], ["Se", "3a", 0, 0, 0.5279]], "relaxed_in": "r²SCAN+rVV10", "starting_structure": "a calculated one from the Alexandria database"}, "values": {"lines_allowed_by_symmetry": 10, "strongest_line_cm-1": 172, "strongest_line_percent_of_area": 33, "strongest_line_efficiency_1e-9_per_cm_per_sr": 43, "total_efficiency_1e-9_per_cm_per_sr": 130, "lines": [{"frequency_cm-1": 30, "symmetry": "E", "area_percent_of_strongest": null, "kinetic_energy_and_motion": "Cd 64%, Se 36%"}, {"frequency_cm-1": 30, "symmetry": "E", "area_percent_of_strongest": null, "kinetic_energy_and_motion": "Cd 64%, Se 36%"}, {"frequency_cm-1": 104, "symmetry": "A1", "area_percent_of_strongest": 5, "kinetic_energy_and_motion": "Cd 73%, Se 27%"}, {"frequency_cm-1": 105, "symmetry": "A1", "area_percent_of_strongest": 2, "kinetic_energy_and_motion": "Cd 73%, Se 27%"}, {"frequency_cm-1": 166, "symmetry": "A1", "area_percent_of_strongest": 97, "kinetic_energy_and_motion": "Se 59%, Cd 41%; stretches Cd–Se"}, {"frequency_cm-1": 169, "symmetry": "E", "area_percent_of_strongest": 93, "kinetic_energy_and_motion": "Se 59%, Cd 41%; stretches Cd–Se"}, {"frequency_cm-1": 172, "symmetry": "E", "area_percent_of_strongest": 100, "kinetic_energy_and_motion": "Se 64%, Cd 36%; stretches Cd–Se"}, {"frequency_cm-1": 174, "symmetry": "E", "area_percent_of_strongest": "<1", "kinetic_energy_and_motion": "Se 64%, Cd 36%; stretches Cd–Se"}, {"frequency_cm-1": 194, "symmetry": "A1", "area_percent_of_strongest": 10, "kinetic_energy_and_motion": "Se 73%, Cd 27%; stretches Cd–Se"}, {"frequency_cm-1": 194, "symmetry": "A1", "area_percent_of_strongest": "<1", "kinetic_energy_and_motion": "Se 73%, Cd 27%; stretches Cd–Se"}], "optical_modes_by_where_symmetry_allows_them": {"Raman and infrared": "5A1 + 5E"}, "mean_electronic_permittivity": 6.41}, "measured": ["Measured on CdSe (P63mc): electronic permittivity 6.4.", "Measured on CdSe (P63mc): electronic permittivity 5.8 (from reflectivity near 600 cm-1, infrared reflection).", "Measured on CdSe (P63mc): electronic permittivity 6."], "ground_state": {"method": "r²SCAN+rVV10", "program": "dft", "energy_above_hull_meV_per_atom": 0, "magnetic_order": "none"}, "notes_on_the_results": {"notes": ["Its lines under 50 cm⁻¹ aren't counted among the strongest, in the shares or in the efficiencies. They lie close to the laser's own line, and their areas go nearly as the inverse square of an unsure frequency. As calculated, and in percent of the strongest line above 50 cm⁻¹, those areas are 6 at 30 and 87 at 30 cm⁻¹.", "The line at 166 cm⁻¹ is 97% as strong as the strongest, so a small error could make them change places.", "For the three strongest lines above 50 cm⁻¹, the sites with at least 15% of the kinetic energy are: Se1 (47%) and Cd3 (27%) in the E line at 172 cm⁻¹; Se2 (20%), Se3 (20%) and Se1 (19%) in the A1 line at 166 cm⁻¹; Se2 (22%), Se3 (22%), Cd2 (15%) and Cd1 (15%) in the E line at 169 cm⁻¹. An element's sites are numbered in the structure's order.", "With a least direct gap of only 1.06 eV in r²SCAN+rVV10, the Raman strengths are rough, and in our test a gap of 1.2 eV gave ZnO the wrong strongest line. They grow fast as a gap narrows, so any error in the gap shows in them, and a laser of 2.33 eV that is near the real gap, or above it, gives other strengths, by resonance.", "Polar modes are given at their transverse frequencies, with only the Raman area that is scattered within about 15 cm⁻¹ of those. Their longitudinal and oblique waves scatter at other frequencies, up to 206 cm⁻¹, and are left out of the lines, the total and the shares.", "The remaining notes are on the crystal's structure and ground state.", "At its size, the gap in r²SCAN+rVV10 is typically 20 to 40% too narrow, by our tests, and can be under half the real one."]}, "run_times": {"this_property": ["r²SCAN+rVV10 finite-difference Γ-point phonons with their ground state (6 atoms, 147 k-points): 40 s on 16 vCPUs (AMD EPYC).", "r²SCAN DFPT permittivity and Born charges with their ground state (6 atoms, 147 k-points, 784-point k-mesh for the density and further k-points of its own for the field's response): 79 s on 16 vCPUs (AMD EPYC).", "r²SCAN DFPT Raman tensors and χ⁽²⁾ with their ground state (6 atoms, 64 k-points, 800-point k-mesh for the density and further k-points of its own for the field's response): 12 min on 16 vCPUs (AMD EPYC).", "Together these used 3.8 vCPU-hours."]}}